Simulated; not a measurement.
{"formula": "La3RuPt2", "space_group": "P4/mmm", "property": "electric field gradients and quadrupole couplings", "method": {"name": "r²SCAN", "program": "dft", "known_error": "In our tests on 74 crystals, 83 quadrupole couplings of various elements lay typically 10% from the measured ones, and within 25% four times in five, though small ones can be far off."}, "notes": ["Spin–orbit coupling is left out, which can move the gradients at and beside Pt. In our tests it moved some heavy elements' by next to nothing, and Bi's in Bi₂Se₃ by over half."], "caution": "Some of these results are doubtful; see the notes after them.", "values": {"sites": null}, "structure": {"cell": {"a": 3.594, "c": 11.019}, "sites": [["La", "1a", 0, 0, 0], ["La", "2g", 0, 0, 0.3394], ["Ru", "1d", 0.5, 0.5, 0.5], ["Pt", "2h", 0.5, 0.5, 0.1657]], "relaxed_in": "r²SCAN", "starting_structure": "a calculated one from the Alexandria database"}, "ground_state": {"method": "r²SCAN", "program": "dft", "energy_above_hull_meV_per_atom": 111, "magnetic_order": "none"}, "notes_on_the_results": {"notes": ["The gradients are for atoms at rest. Vzz is the tensor's principal value of largest size, in 10²¹ V/m², and η its asymmetry. A site's number counts its element's sites in the structure's order. None is given as a value, since a gradient at Pt didn't settle.", "The gradient at Pt didn't settle, since its Vzz of about −1.19 changes by 0.43 on a coarser mesh of k-points.", "Vzz at other sites: La1 −2.83, La2 −1.29, Ru +2.03.", "At another element's site that isn't called unsure, a coarser mesh of k-points may change the gradient by up to a quarter, or by 0.04 × 10²¹ V/m² where it is small."]}, "run_times": {"this_property": ["r²SCAN single point with electric field gradients (6 atoms, 2,890 k-points, 800 eV cutoff): 51 s on 16 vCPUs (AMD EPYC).", "r²SCAN single point with electric field gradients (6 atoms, 1,296 k-points, 800 eV cutoff): 78 s on 4 vCPUs (AMD EPYC).", "Together these used 19 vCPU-minutes."]}}